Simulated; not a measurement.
{"formula": "RaPuO4(OH)·H2O", "space_group": "P-1", "property": "relaxed structure and formation energy", "method": {"name": "r²SCAN+U (U = 1 eV on Pu)", "program": "dft", "known_error": "On 18 oxides and halides of Np and Pu in our tests, each left out of the fit of its elements' energies, it missed measured formation enthalpies by 0.04 eV per atom on average, but, partly against estimated enthalpies, it put some halides 0.05 to 0.27 too low."}, "notes": ["DFT took every step of the relaxation. No distortion of lower symmetry was looked for, except any that an order of spins or orbitals brings, so the crystal may be unstable against one.", "The values with spin–orbit coupling rest on a further run, with no atom moved and the spins started along c. All the others leave it out.", "The hull is built from a list of measured and predicted phases of these elements, in the same method. Most of those were relaxed by a learned potential and then loosely by DFT, which in a few left the potential's cell as it was.", "The energies of the metals with a U, and of O₂, F₂ and Cl₂, each have a shift that is fitted to measured formation enthalpies.", "The density takes Pu's mass number as 244.", "The formation energy leaves out zero-point energy, which matters with so much hydrogen.", "A label such as Pu1 counts that element's sites, in the structure's order.", "The formation energy is relative to bcc Ra, Pu's fitted energy, O₂'s fitted energy and H₂ molecules.", "Our list of phases has no other structure of this formula, so none was compared.", "Nearly all the compounds of Ra from which the hull is built are copies of like elements' compounds, so a missing competing phase is likelier than usual.", "The moments on plutonium are the spins alone, without the orbital moment, which opposes the spin and is usually as large or larger. The real moments on plutonium, and their order, may be quite different, or they may vanish.", "Radium and plutonium have no stable isotopes, so this crystal is radioactive.", "The formation energy isn't corrected for spin–orbit coupling.", "In our tests on NpO₂ and PuO₂, the gap in r²SCAN+U was 0.9 to 1.4 eV too narrow (against the measured gaps in McCleskey et al., J. Appl. Phys. 113, 013515, 2013).", "With spin–orbit coupling a gap in r²SCAN+U is usually too narrow, so it needn't be nearer the real one than the gap without.", "r²SCAN+U can choose the wrong magnetic order, or give one to a crystal that really has none."], "caution": "Some of these results are doubtful; see the notes after them.", "values": {"formation_energy_eV_per_atom": -2.038, "energy_above_hull_meV_per_atom": 14, "band_gap_eV": 2.42, "gap_is_direct": true, "least_direct_gap_eV": 2.42, "density_g_per_cm3": 6.35, "volume_Å3_per_atom": 13.53, "magnetic_order": "ferrimagnetic", "kind_of_order_is_decided_in_this_method": true, "net_moment_μB_per_formula_unit": 0.0, "band_gap_with_spin_orbit_eV": 1.87, "dimensions_of_bonding": 3, "is_polar": false, "nearest_neighbours_Å": {"O–H": 0.97, "Pu–O": 1.86, "Ra–O": 2.73}, "neighbours": {"Ra": "9 O at 2.73 to 3.06 Å", "Pu1 and Pu2": "6 O (4 at 1.86 to 1.87 and 2 at 2.37 to 2.38 Å) [PuO₆ octahedron, uneven bonds, angles 86 to 94°]", "O1, O2, O3 and O6": "1 Pu at 1.86 to 1.87 Å and 2 Ra at 2.73 to 3.06 Å", "O4": "1 H at 0.97 Å and 2 Pu at 2.37 and 2.38 Å (Pu–O–Pu 126°)", "O5": "2 H at 0.97 and 0.98 Å (108° apart) and 1 Ra at 2.92 Å", "H1 and H3": "1 O at 0.97 to 0.98 Å, facing 1 O at 1.86 to 1.94 Å (O–H···O 160 to 161°)", "H2": "1 O at 0.97 Å, facing 1 O at 2.16 Å (O–H···O 142°)"}, "shortest_distances_of_other_pairs_Å": {"Ra–Pu": 3.88}, "lowest_mixture_of_other_formulas": [{"formula": "RaPuO4", "space_group": "Pbcm", "share_of_atoms": 0.545, "formation_energy_eV_per_atom": -2.94, "structure_is_by_analogy": true}, {"formula": "H2O", "space_group": "Cmc2_1", "share_of_atoms": 0.409, "formation_energy_eV_per_atom": -1.094, "structure_is_from": "the Materials Project"}, {"formula": "O2", "share_of_atoms": 0.045}], "energy_above_that_mixture_meV_per_atom": 14}, "structure": {"cell": {"a": 6.845, "b": 7.072, "c": 7.588, "alpha": 89.74, "beta": 65.54, "gamma": 65.41}, "sites": [["Ra", "2i", 0.2136, 0.453, 0.166], ["Pu", "1a", 0, 0, 0], ["Pu", "1h", 0.5, 0.5, 0.5], ["O", "2i", 0.0734, 0.229, 0.9805], ["O", "2i", 0.2142, 0.4959, 0.5379], ["O", "2i", 0.2465, 0.8425, 0.0677], ["O", "2i", 0.2934, 0.8622, 0.6652], ["O", "2i", 0.326, 0.0751, 0.3379], ["O", "2i", 0.4693, 0.4266, 0.7425], ["H", "2i", 0.2627, 0.9512, 0.5722], ["H", "2i", 0.3614, 0.9493, 0.2558], ["H", "2i", 0.4793, 0.0639, 0.3259]], "relaxed_in": "r²SCAN+U (U = 1 eV on Pu)", "before_relaxation": {"source": "a guess, made by putting other elements into another crystal's structure, with its cell estimated from like compounds, by learned potentials and a fit to DFT's volumes", "left_out_as_compressed": true, "compared_with": "the relaxed cell, which is over 3% larger"}}, "notes_on_the_results": {"notes": ["Through its 9 O, Ra shares a face with 1 Ra, edges with 2 Ra and 2 Pu, and corners with 4 Pu. Through its 6 O, each Pu shares edges with 2 Ra, and corners with 4 Ra and 2 Pu (Pu–O–Pu 126°).", "Its opposed Pu moments are equal, as in an antiferromagnet, and it counts as ferrimagnetic only because no symmetry relates their sites.", "Occupations of the f shells' natural orbitals, out of 1 for each spin, with U = 1 eV on Pu: Pu1, majority 0.99, 0.60, 0.58, 0.27, 0.26, 0.22, 0.19 and minority 0.51, 0.49, 0.25, 0.21, 0.20, 0.18, 0.00; Pu2, majority 0.99, 0.60, 0.58, 0.27, 0.26, 0.22, 0.18 and minority 0.51, 0.50, 0.25, 0.21, 0.20, 0.18, 0.00. These 5f orbitals are found without spin–orbit coupling, which would mix them, so the real states are combinations of them.", "The electrons with a U may settle in several states, and this is the lowest that a search found in this cell.", "The band gap is direct, at the zone-boundary point k = (0, 0.5, −0.5). Both edges of the gap belong to the spin of the positive moments. Here k is in the reciprocal axes of the conventional cell."]}, "run_times": {"relaxation_and_ground_state": ["r²SCAN+U single point, 25 runs (spin-polarised): from 10 s (22 atoms, 24 k-points, light settings) to 4.2 min (44 atoms, 72 k-points) on 16 vCPUs (Intel Xeon), summing to 18 min.", "r²SCAN+U single point (22 atoms, 3×3×3 k-mesh, light settings): 62 s on 4 vCPUs (Intel Xeon).", "r²SCAN+U search for the lowest filling of the orbitals, 2 runs (22 atoms, 12 k-points, spin-polarised, light settings): 60 to 64 s each on 4 vCPUs (Intel Xeon).", "r²SCAN+U relaxation (22 atoms, 36 k-points, spin-polarised, 16 steps): 8.2 min on 16 vCPUs (Intel Xeon).", "r²SCAN+U single point with band energies, 3 runs (22 atoms, spin-polarised): from 22 s (3×3×3 k-mesh, bands at 14 k-points) to 2.5 min (144 k-points, bands at 126 k-points) on 16 vCPUs, summing to 4.3 min.", "r²SCAN+U+SOC single point with band energies, 2 runs (22 atoms, 3×3×3 k-mesh): 91 s (bands at 14 k-points) and 19 min (with a search for the band edges over many further k-points) on 16 vCPUs (Intel Xeon).", "Together these used 14 vCPU-hours."]}}